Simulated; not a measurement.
{"material": "amorphous Si₈₂H₁₈ at 2.229 g/cm³", "nominal_atomic_percent": {"H": 18.0, "Si": 82.0}, "how_its_cells_were_made": "Learned potentials (NEPs) cooled 6 melts of about 111 atoms (starting temperature 1900 to 2100 K) at 4.7 to 290 K/ps, at the stated density. Of several coolings of each, the amorphous one of lowest energy was annealed by the learned potential PET-MAD. The amorphous ones were 4 from NEP89 and 2 from the NEP fitted to PBEsol. VASP, in r²SCAN+rVV10 without spin, then relaxed each glass's atoms at 0 K. Springs hindered gas molecules from forming while it was hot. The density is an input. So fast a quench leaves far more dangling bonds than a real film has, and the composition may really crystallise or unmix.", "cell": "Number 5 of 6. One cell's values scatter about the glass's.", "atoms_in_the_cell": {"H": 20, "Si": 91}, "structure": {"method": "A learned potential's quench, last relaxed in r²SCAN+rVV10 by our DFT code.", "cubic_cell_side_angstrom": 12.427, "positions_angstrom": {"H": [[11.06, 2.23, 10.28], [10.79, 4.56, 11.64], [2.63, 6.8, 3.58], [12.06, 6.96, 9.62], [10.65, 8.71, 10.45], [9.5, 11.71, 12.23], [12.3, 2.62, 0.49], [2.7, 9.56, 10.94], [2.05, 8.6, 6.74], [0.22, 4.8, 10.43], [8.19, 12.06, 10.93], [1.75, 7.18, 9.9], [8.45, 7.21, 8.59], [10.77, 2.74, 6.96], [12.31, 11.5, 9.07], [0.67, 9.07, 11.61], [10.27, 0.24, 9.34], [12.19, 11.17, 11.26], [11.08, 3.92, 8.54], [8.83, 1.71, 10.35]], "Si": [[7.28, 11.5, 9.9], [11.61, 7.14, 8.22], [9.46, 2.94, 4.15], [4.78, 7.56, 9.88], [2.96, 5.43, 3.07], [4.07, 9.13, 11.36], [7.18, 0.82, 8.32], [7.37, 4.83, 1.88], [0.33, 0.06, 11.62], [8.03, 9.54, 9.01], [7.39, 8.05, 5.43], [9.56, 3.96, 2.08], [0.29, 5.93, 6.56], [3.82, 5.59, 0.89], [3.76, 9.97, 5.0], [6.14, 8.37, 2.01], [5.35, 8.25, 4.24], [0.06, 1.83, 10.13], [10.22, 7.46, 1.46], [1.59, 9.44, 4.14], [10.99, 9.63, 1.51], [9.47, 6.44, 7.83], [11.53, 2.14, 4.55], [0.63, 12.37, 6.2], [0.71, 10.88, 8.0], [4.27, 4.44, 4.72], [7.87, 3.24, 7.7], [6.33, 11.88, 6.58], [7.37, 10.39, 1.79], [9.06, 6.37, 5.52], [9.65, 4.33, 8.75], [5.38, 1.51, 1.17], [4.06, 7.95, 0.93], [2.64, 4.35, 8.84], [6.33, 5.99, 10.59], [4.61, 10.39, 7.2], [2.33, 7.14, 6.76], [11.35, 5.5, 2.51], [2.82, 6.66, 9.0], [5.39, 0.81, 4.91], [9.53, 0.11, 8.04], [0.48, 8.66, 0.61], [9.19, 10.32, 0.23], [11.68, 1.29, 0.8], [2.97, 11.51, 8.42], [5.82, 4.68, 0.05], [5.29, 1.72, 9.64], [9.6, 10.31, 7.43], [4.67, 3.45, 8.26], [2.31, 1.52, 3.37], [8.34, 6.7, 11.55], [2.57, 0.94, 7.02], [2.06, 4.09, 0.45], [8.1, 4.18, 5.54], [11.9, 8.59, 4.91], [3.65, 12.07, 3.86], [7.92, 6.97, 1.44], [11.0, 1.29, 6.66], [6.12, 2.54, 11.67], [8.59, 1.03, 3.1], [12.02, 6.44, 0.38], [6.45, 4.95, 8.45], [5.6, 11.64, 0.96], [0.95, 4.35, 2.58], [2.52, 0.21, 12.37], [6.42, 4.12, 3.89], [2.34, 9.16, 1.93], [1.27, 3.9, 6.95], [3.42, 11.22, 1.64], [8.59, 11.14, 3.69], [3.81, 0.06, 10.38], [11.69, 9.21, 7.2], [9.21, 8.76, 10.86], [9.47, 1.85, 1.06], [1.19, 3.13, 4.66], [4.2, 2.48, 6.14], [3.1, 2.09, 1.21], [0.23, 11.42, 4.08], [5.42, 11.01, 11.18], [5.92, 8.72, 8.26], [0.13, 0.91, 2.88], [0.6, 1.89, 7.88], [6.17, 6.8, 7.01], [1.26, 3.76, 10.66], [4.33, 6.58, 5.64], [7.97, 10.34, 5.78], [6.45, 1.91, 3.19], [10.74, 10.22, 3.71], [11.28, 6.36, 4.72], [8.43, 2.54, 11.53], [9.42, 4.63, 11.06]]}}, "density": {"method": "It's an input.", "g_per_cm3": 2.23}, "pressure": {"method": "The static pressure at that density, in r²SCAN+rVV10 by our DFT code.", "known_error": "It was within 1.5 GPa of VASP's in 19 films. It depends on the quench, and isn't a prediction of a deposited film's stress.", "gpa": 2.5}, "thermal_conductivity": {"method": "Calculated by the harmonic theory of Allen and Feldman, in r²SCAN+rVV10 without spin, by our plane-wave PAW DFT code. That relaxed the cell's atoms again at its volume, to 0.003 eV/Å, and found its force constants by perturbation theory, at 500 eV and the k-point (¼, ¼, ¼). They were interpolated to 4×4×4 wavevectors. The long-ranged forces of the Born charges are left out in this cell, where the filled and empty levels at that k-point, which may be a defect's, lie within 0.5 eV, and the levels there are smeared by 0.05 eV. A mode's diffusivity sums its couplings to the others by the heat flux, and we gave that sum's delta function a Gaussian's standard deviation of 1.2 meV, which is four spacings of the lower half of the modes. The modes have Bose–Einstein statistics, and the structure is frozen at every temperature. Anharmonicity, the long free paths of sound waves, any electrons' heat and a film's interfaces are left out.", "known_error": "It failed its check, and can read far too low. For 17 films of silicon nitride, silicon and carbon at room temperature, it gave a median 0.7 of the measured value, and 0.4 to 1.0 for eight in ten. It told them apart no better than one constant does. Hydrogenated silicon came out at a third of the measured value, and a bulk diamond-like carbon at under a tenth. Three carbon films read 0.8 to 1.5 at room temperature, and 0.4 to 0.9 at 100 K.", "cautions": ["Some of these results are doubtful; see the notes after them."], "at_300_k_w_per_m_k": 0.655, "along_x_y_and_z_at_300_k_w_per_m_k": [0.677, 0.632, 0.658], "by_temperature_w_per_m_k": {"100 K": 0.398, "150 K": 0.517, "200 K": 0.586, "250 K": 0.629, "300 K": 0.655, "400 K": 0.686, "500 K": 0.701, "600 K": 0.71}, "notes_on_the_results": {"cautions": ["In this cell, halving or doubling the Gaussian changes the value at 100 K by 13%."]}}, "run_times": ["r²SCAN+rVV10 relaxation, perturbation theory and Allen–Feldman sums in our DFT code (111 atoms): 1,421 s on 16 vCPUs (AMD EPYC)."]}